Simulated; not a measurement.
{"formula": "TiPtAuZn", "space_group": "F-43m", "property": "Bader charges", "method": {"name": "r²SCAN, with Bader's analysis of the density", "program": "our DFT code", "known_error": "In our tests on over 100 crystals, our DFT code's and VASP's mean charges of an element differed by 0.01 e in the median, and by about 0.3 e at most, in perchlorates, where our DFT code's match a calculation with all the electrons."}, "notes": ["A Bader charge is not an oxidation state: in a salt it's usually smaller, and in an alloy it also counts how the atoms share the space.", "Our own script averages the atoms' charges, and gives any maximum of the density on a bond between two like atoms of a non-metal or metalloid to those atoms.", "Electrons between the atoms, as in an electride, count as an atom's unless the density has a maximum there.", "The values leave out spin–orbit coupling."], "values": {"mean_charges_e": {"Ti": 1.61, "Pt": -1.21, "Au": -0.9, "Zn": 0.51}, "mean_basin_volumes_Å3": {"Ti": 9.4, "Pt": 21.3, "Au": 20.2, "Zn": 11.4}}, "structure": {"cell": {"a": 6.292}, "sites": [["Ti", "4a", 0, 0, 0], ["Pt", "4c", 0.25, 0.25, 0.25], ["Au", "4d", 0.75, 0.75, 0.75], ["Zn", "4b", 0.5, 0.5, 0.5]], "relaxed_in": "r²SCAN", "starting_structure": "a calculated one from the Open Quantum Materials Database"}, "ground_state": {"method": "r²SCAN", "program": "our DFT code", "energy_above_hull_meV_per_atom": 78, "magnetic_order": "none"}, "run_times": {"this_property": ["Our DFT code, r²SCAN single point with Bader charges (4 atoms, 15×15×15 k-mesh): 29 s on 4 vCPUs (Intel Xeon)."]}}